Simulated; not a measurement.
{"formula": "Zr2Ti4In3N3", "space_group": "C2/c", "property": "relaxed structure and formation energy", "method": {"name": "r²SCAN", "program": "dft", "known_error": "On compounds other than oxides and halides in our tests, it missed measured formation enthalpies by 0.06 eV per atom and volumes by 1.6% on average. Its competing phases and elements may have used any of our builds. Put on one zero, their energies agreed within 0.13 meV per atom in nine of ten, but about one magnetic run in fifty ended in another state."}, "notes": ["A learned potential took the relaxation's first steps, and DFT finished it. No distortion of lower symmetry was looked for, except any that an order of spins or orbitals brings, so the crystal may be unstable against one.", "The hull is built from a list of measured and predicted phases of these elements, in the same method. Most of those were relaxed by a learned potential and then loosely by DFT, which in a few left the potential's cell as it was.", "In our tests the cohesive energies of 22 transition metals missed by 0.4 eV per atom on average, and a compound carries its elements' errors in proportion.", "The states at the Fermi level are averaged over about 0.1 eV.", "A label such as Ti1 counts that element's sites, in the structure's order.", "Our list of phases has no other structure of this formula, so none was compared."], "structure": {"cell": {"a": 9.459, "b": 5.46, "c": 14.585, "beta": 102.52}, "sites": [["Zr", "8f", 0.0511, 0.082, 0.9093], ["Ti", "8f", 0.1091, 0.4135, 0.0764], ["Ti", "8f", 0.2259, 0.4188, 0.4236], ["In", "4e", 0, 0.5489, 0.25], ["In", "8f", 0.1844, 0.1009, 0.2512], ["N", "4c", 0.25, 0.25, 0], ["N", "8f", 0.0858, 0.2569, 0.5]], "relaxed_in": "r²SCAN", "before_relaxation": {"source": "a calculated one from the Open Quantum Materials Database", "space_group": "C2/c", "cell": {"a": 9.493, "b": 5.484, "c": 14.607, "beta": 102.54}, "sites": [["Zr", "8f", 0.0518, 0.0819, 0.9101], ["Ti", "8f", 0.109, 0.4141, 0.0765], ["Ti", "8f", 0.2257, 0.4186, 0.4235], ["In", "4e", 0, 0.5529, 0.25], ["In", "8f", 0.183, 0.1007, 0.2509], ["N", "4c", 0.25, 0.25, 0], ["N", "8f", 0.0859, 0.2571, 0.5]]}}, "values": {"formation_energy_eV_per_atom": -1.198, "energy_above_hull_meV_per_atom": 17, "cohesive_energy_eV_per_atom": 5.5, "band_gap_eV": 0.0, "states_at_fermi_level_per_eV_per_atom": 0.47, "unenhanced_sommerfeld_coefficient_mJ_per_K2_per_mol_of_atoms": 1.1, "density_g_per_cm3": 6.87, "volume_Å3_per_atom": 15.32, "magnetic_order": "none", "dimensions_of_bonding": 3, "is_polar": false, "nearest_neighbours_Å": {"Ti–N": 2.1, "Zr–N": 2.25, "In–In": 3.0}, "neighbours": {"Zr": "3 N (1 at 2.25 and 2 at 2.26 Å), 8 Ti at 2.99 to 3.18 Å, 3 In at 3.03 Å and 1 Zr at 3.14 Å", "Ti1 and Ti2": "3 N at 2.10 to 2.12 Å, 5 Ti at 2.84 to 3.17 Å, 4 Zr at 2.99 to 3.18 Å and 3 In at 3.01 to 3.03 Å", "In1 and In2": "6 In (4 at 3.00 and 2 at 3.48 Å), 4 Ti at 3.01 to 3.03 Å and 2 Zr at 3.03 Å", "N1 and N2": "4 Ti at 2.10 to 2.12 Å and 2 Zr at 2.25 to 2.26 Å [NTi₄Zr₂ octahedron, angles 85 to 97°]"}, "lowest_mixture_of_other_formulas": [{"formula": "Ti2InN", "space_group": "P6_3/mmc", "share_of_atoms": 0.667, "formation_energy_eV_per_atom": -1.21, "structure_is_from": "the Materials Project"}, {"formula": "Zr2InN", "space_group": "P6_3/mmc", "share_of_atoms": 0.333, "formation_energy_eV_per_atom": -1.223, "structure_is_from": "the Materials Project"}], "energy_above_that_mixture_meV_per_atom": 17}, "notes_on_the_results": {"notes": ["Through its 3 N, Zr shares edges with 1 Zr and 2 Ti, and corners with 1 Zr (Zr–N–Zr 180°) and 8 Ti. Through its 3 N, each Ti shares edges with 1 Zr and 2 Ti, and corners with 4 Zr and 5 Ti (Ti–N–Ti 95 to 180°). That count leaves out In.", "The formation energy is relative to ω-Zr (lower in r²SCAN than its usual form), ω-Ti (lower in r²SCAN than its usual form), tetragonal In and N₂ molecules.", "No lower state came from starting with parallel or opposed spins."]}, "run_times": {"relaxation_and_ground_state": ["The learned potential PET-MAD, first guess at the structure, which DFT may not use (24 atoms): 20 s on 4 vCPUs (AMD EPYC).", "r²SCAN single point, 14 runs: from 14 s (24 atoms, 98 k-points, light settings) to 1.7 min (48 atoms, 60 k-points, spin-polarised, light settings) on 16 vCPUs (Intel Xeon), summing to 10 min.", "r²SCAN relaxation (24 atoms, 120 k-points, 5 steps): 34 s on 16 vCPUs (Intel Xeon).", "r²SCAN single point with band energies (24 atoms, 120 k-points, bands at 164 k-points): 60 s on 16 vCPUs (Intel Xeon).", "Together these used 3.2 vCPU-hours."]}}